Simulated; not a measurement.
{"series": "The ions of PdF₂₋ₙ(acac)ₙ, in the gas", "what_changes": "the number of F ligands that acac replaces, n", "about": "These values are gathered from the members' own records, and the series may have further members that aren't given here. A pair of members is compared in the methods that have both. The methods disagree on it if two put it in opposite orders, each by more than any stated margin, and it's otherwise too close to tell if one is within that margin. Signs are counted likewise. A percentage is null where the mean size is within the margin. Agreement between methods doesn't show that they're right.", "quantities": [{"quantity": "the vertical ionisation energy, in eV", "methods_and_checks": ["Single points in PySCF, in a triple-zeta basis with diffuse functions (quadruple zeta for CCSD(T)), on ωB97X-D3(BJ) structures, with a shared spin–orbit shift and, unless the value is vertical, zero-point energy. A member may never have been made. The check that follows covers only the members that are marked as within it. On 24 measured vertical ionisation energies of transition metals' compounds (d⁰ and d¹⁰ halides and oxides, metallocenes and two carbonyls), ωB97M-V is off by a mean of 0.22 eV (2.3%), which passes the limit of 5% that was set beforehand, as do its trends."], "members": [{"member": "PdF2", "note": "The singlet of PdF2 lies too close to its triplet to be sure of its spin.", "ωB97M-V": 11.85, "PBE0-D3(BJ)": 11.59, "r²SCAN-D4": 11.16, "B2GP-PLYP-D3(BJ)": 11.56, "CCSD(T)": 11.74}, {"member": "PdF(acac)", "ωB97M-V": 9.08, "PBE0-D3(BJ)": 8.85, "r²SCAN-D4": 8.48, "B2GP-PLYP-D3(BJ)": 9.21}, {"member": "Pd(acac)2", "ωB97M-V": 8.12, "PBE0-D3(BJ)": 7.65, "r²SCAN-D4": 7.33, "B2GP-PLYP-D3(BJ)": 8.19}], "agreement": {"margin": 0.05, "all methods": {"on_each_member's_sign": {"agree": 3, "disagree": 0}, "on_each_pair's_order": {"agree": 3, "disagree": 0}}, "PBE0-D3(BJ) against ωB97M-V": {"on_each_member's_sign": {"agree": 3, "disagree": 0}, "on_each_pair's_order": {"agree": 3, "disagree": 0}, "mean_difference": -0.32, "mean_absolute_difference_as_percent_of_the_mean_size": 3.3, "mean_absolute_difference_in_changes_between_members_as_percent_of_their_mean_size": 6.4}, "r²SCAN-D4 against ωB97M-V": {"on_each_member's_sign": {"agree": 3, "disagree": 0}, "on_each_pair's_order": {"agree": 3, "disagree": 0}, "mean_difference": -0.693, "mean_absolute_difference_as_percent_of_the_mean_size": 7.2, "mean_absolute_difference_in_changes_between_members_as_percent_of_their_mean_size": 5.1}, "B2GP-PLYP-D3(BJ) against ωB97M-V": {"on_each_member's_sign": {"agree": 3, "disagree": 0}, "on_each_pair's_order": {"agree": 3, "disagree": 0}, "mean_difference": -0.03, "mean_absolute_difference_as_percent_of_the_mean_size": 1.7, "mean_absolute_difference_in_changes_between_members_as_percent_of_their_mean_size": 11.3}}}, {"quantity": "the adiabatic ionisation energy, in eV", "methods_and_checks": ["Single points in PySCF, in a triple-zeta basis with diffuse functions (quadruple zeta for CCSD(T)), on ωB97X-D3(BJ) structures, with a shared spin–orbit shift and, unless the value is vertical, zero-point energy. A member may never have been made. Each ion has the lowest form that any start reached. Other isomers weren't searched for, and may lie lower. The check that follows covers only the members that are marked as within it. On 23 measured adiabatic ionisation energies of transition metals' compounds (small oxides, carbonyls, Cp compounds and three monofluorides), ωB97M-V is off by a mean of 0.22 eV (2.9%), which passes the limit of 5% that was set beforehand, as do its trends."], "members": [{"member": "PdF2", "note": "The singlet of PdF2 lies too close to its triplet to be sure of its spin. The doublet of PdF2⁺ lies too close to its quartet to be sure of its spin.", "ωB97M-V": 11.64, "PBE0-D3(BJ)": 11.4, "r²SCAN-D4": 11.05, "B2GP-PLYP-D3(BJ)": 11.42, "CCSD(T)": 11.56}, {"member": "PdF(acac)", "ωB97M-V": 8.7, "PBE0-D3(BJ)": 8.66, "r²SCAN-D4": 8.51, "B2GP-PLYP-D3(BJ)": 8.85}, {"member": "Pd(acac)2", "note": "In r²SCAN-D4 the adiabatic ionisation energy is above the vertical one, by up to 0.12 eV in electronic energy, which a method's own lowest structures and states couldn't give. These are single points on ωB97X-D3(BJ)'s, so at least one of the two values is poor there.", "ωB97M-V": 7.83, "PBE0-D3(BJ)": 7.64, "r²SCAN-D4": 7.4, "B2GP-PLYP-D3(BJ)": 7.88}], "agreement": {"margin": 0.05, "all methods": {"on_each_member's_sign": {"agree": 3, "disagree": 0}, "on_each_pair's_order": {"agree": 3, "disagree": 0}}, "PBE0-D3(BJ) against ωB97M-V": {"on_each_member's_sign": {"agree": 3, "disagree": 0}, "on_each_pair's_order": {"agree": 3, "disagree": 0}, "mean_difference": -0.157, "mean_absolute_difference_as_percent_of_the_mean_size": 1.7, "mean_absolute_difference_in_changes_between_members_as_percent_of_their_mean_size": 5.2}, "r²SCAN-D4 against ωB97M-V": {"on_each_member's_sign": {"agree": 3, "disagree": 0}, "on_each_pair's_order": {"agree": 3, "disagree": 0}, "mean_difference": -0.403, "mean_absolute_difference_as_percent_of_the_mean_size": 4.3, "mean_absolute_difference_in_changes_between_members_as_percent_of_their_mean_size": 10.5}, "B2GP-PLYP-D3(BJ) against ωB97M-V": {"on_each_member's_sign": {"agree": 3, "disagree": 0}, "on_each_pair's_order": {"agree": 3, "disagree": 0}, "mean_difference": -0.00667, "mean_absolute_difference_as_percent_of_the_mean_size": 1.5, "mean_absolute_difference_in_changes_between_members_as_percent_of_their_mean_size": 9.7}}}, {"quantity": "the adiabatic electron affinity, in eV", "methods_and_checks": ["Single points in PySCF, in a triple-zeta basis with diffuse functions (quadruple zeta for CCSD(T)), on ωB97X-D3(BJ) structures, with a shared spin–orbit shift and, unless the value is vertical, zero-point energy. A member may never have been made. Each ion has the lowest form that any start reached. Other isomers weren't searched for, and may lie lower. The check that follows covers only the members that are marked as within it. On 36 measured adiabatic electron affinities of transition metals' compounds (mostly oxides and carbonyls, with only two halides), ωB97M-V is off by a mean of 0.20 eV (9.8%), which passes the limit of 12% that was set beforehand, as do its trends."], "members": [{"member": "PdF2", "note": "The singlet of PdF2 lies too close to its triplet to be sure of its spin.", "ωB97M-V": 3.52, "PBE0-D3(BJ)": 3.3, "r²SCAN-D4": 3.11, "B2GP-PLYP-D3(BJ)": 3.58, "CCSD(T)": 3.52}, {"member": "PdF(acac)", "ωB97M-V": 2.31, "PBE0-D3(BJ)": 2.13, "r²SCAN-D4": 1.98, "B2GP-PLYP-D3(BJ)": 2.29}, {"member": "Pd(acac)2", "ωB97M-V": 1.17, "PBE0-D3(BJ)": 0.97, "r²SCAN-D4": 0.78, "B2GP-PLYP-D3(BJ)": 1.06}], "agreement": {"margin": 0.05, "all methods": {"on_each_member's_sign": {"agree": 3, "disagree": 0}, "on_each_pair's_order": {"agree": 3, "disagree": 0}}, "PBE0-D3(BJ) against ωB97M-V": {"on_each_member's_sign": {"agree": 3, "disagree": 0}, "on_each_pair's_order": {"agree": 3, "disagree": 0}, "mean_difference": -0.2, "mean_absolute_difference_as_percent_of_the_mean_size": 8.6, "mean_absolute_difference_in_changes_between_members_as_percent_of_their_mean_size": 1.7}, "r²SCAN-D4 against ωB97M-V": {"on_each_member's_sign": {"agree": 3, "disagree": 0}, "on_each_pair's_order": {"agree": 3, "disagree": 0}, "mean_difference": -0.377, "mean_absolute_difference_as_percent_of_the_mean_size": 16.1, "mean_absolute_difference_in_changes_between_members_as_percent_of_their_mean_size": 3.4}, "B2GP-PLYP-D3(BJ) against ωB97M-V": {"on_each_member's_sign": {"agree": 3, "disagree": 0}, "on_each_pair's_order": {"agree": 3, "disagree": 0}, "mean_difference": -0.0233, "mean_absolute_difference_as_percent_of_the_mean_size": 2.7, "mean_absolute_difference_in_changes_between_members_as_percent_of_their_mean_size": 7.2}}}, {"quantity": "the peak of the total cross section for ionisation by electrons, in Å²", "methods_and_checks": ["The binary-encounter-Bethe (BEB) model, on PySCF's Hartree–Fock orbitals with its threshold moved to DFT's ionisation energy, or on G₀W₀'s levels from ωB97X-D3(BJ). Both have core potentials beyond Ne. On 1 measured peak cross section of a transition metal's compound, BEB on Hartree–Fock's levels is off by 0.30 Å² (2.0%), but that is too few to judge."], "members": [{"member": "PdF2", "note": "The singlet of PdF2 lies too close to its triplet to be sure of its spin.", "BEB on Hartree–Fock's levels": 6.13, "BEB on G₀W₀'s levels": 7.77}, {"member": "PdF(acac)", "BEB on Hartree–Fock's levels": 18.4, "BEB on G₀W₀'s levels": 22.6}, {"member": "Pd(acac)2", "BEB on Hartree–Fock's levels": 31.9, "BEB on G₀W₀'s levels": 38.8}], "agreement": {"BEB on G₀W₀'s levels against BEB on Hartree–Fock's levels": {"on_each_member's_sign": {"agree": 3, "disagree": 0}, "on_each_pair's_order": {"agree": 3, "disagree": 0}, "mean_difference": 4.25, "mean_absolute_difference_as_percent_of_the_mean_size": 22.6, "mean_absolute_difference_in_changes_between_members_as_percent_of_their_mean_size": 20.4}}}, {"quantity": "the mean static electronic polarisability, in Å³", "methods_and_checks": ["ωB97M-V without its VV10 term, in PySCF, with all electrons in x2c-TZVPPall and diffuse functions. The polarisability is the electronic part alone, from the dipole in small static fields. The check that follows covers only the members that are marked as within it. On 16 measured polarisabilities (of hydrides, halides, three metallocenes and OsO4), ωB97M-V is off by a mean of 0.31 Å³ (3.6%), which passes the limit of 6% that was set beforehand, as do its trends."], "members": [{"member": "PdF2", "note": "The singlet of PdF2 lies too close to its triplet to be sure of its spin.", "ωB97M-V": 4.67}, {"member": "PdF(acac)", "ωB97M-V": 15.4}, {"member": "Pd(acac)2", "ωB97M-V": 26.9}]}]}